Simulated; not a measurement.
{"material": "amorphous SiO₂/largely crystalline HfO₂ with an oxide layer of 75% Tl and 25% Ti", "family": "dipole layers between amorphous silica and largely crystalline hafnia", "design": {"dopant": "Tl", "codopant": "Ti", "share": 25}, "added_cations_1e14_per_cm2": {"Ti": 1.81, "Tl": 5.44}, "method": "Learned potentials made this structure. NEP89 quenched the two films, and PET-MAD relaxed them, and then, with every mass set to 25 u, melted the middle of the stack at 5000 K, held it at 3200 K for 4.5 ps, cooled it to 1400 K in 9 ps and then to 100 K, and relaxed it. r²SCAN at 500 eV (PAW, Γ point, dipole correction) then relaxed it for up to 12 steps, towards 0.12 eV/Å. Atoms tagged 0 stayed where the potentials put them, and those tagged 2 moved as one body. The undoped stacks' and crystalline oxides' values were calculated beforehand in the DFT code, with the same PAW files. A threshold shift is the vacuum step of a blank, which is the same stack with a layer of HfO₂, less this stack's.", "check_against_measurements": "This method missed its check: for six elements, differences between mean shifts were 0.32 V off, where 0.25 was allowed and predicting no change gives 0.44. That supports a large change's direction, and not its size. The other quantities are unchecked. Measured with Ti alone, in other stacks: about +0.25 V for 1 nm of its oxide (Maeng et al., Applied Physics Letters 96, 082905, 2010). No measured shift was compared for Tl.", "limits": "There is no silicon channel, gate metal or fixed charge, and the layer was put at the interface by hand. The potentials have no explicit long-range electrostatics. PET-MAD's energies favour large dipoles more than r²SCAN's do, so it probably exaggerates differences between layers. The slab's free faces can set its gap. The melt's height is fixed by an assumed volume for each oxide, which the added thickness mostly repeats.", "note": "This is one small glass. Its step scatters from glass to glass by 0.6 to 1.2 V, depending on the layer, so only the mean of many is a prediction. A state's shares are as the DFT code divides it among the atoms, and another division would give other shares.", "zero_of_the_shifts": "The blank only adds HfO₂ to HfO₂, which should shift nothing, yet its vacuum step lies 0.26 ± 0.05 V from that of the stack with no layer, for an unknown cause. So the zero of these shifts is unsure by about that much, and those from the blank were mostly more negative than the measured ones.", "threshold_shift_of_all_cells_V": {"mean": -0.962, "standard_error": 0.072, "cells": 125, "mean_from_the_stack_with_no_layer": -0.69}, "r2SCAN": {"vacuum_step_hafnia_less_silica_eV": -0.93, "slab_gap_eV": 3.08, "highest_filled_state_shares": {"O": 0.62, "Si": 0.03, "Hf": 0.01, "Tl": 0.34, "Ti": 0.01}, "lowest_empty_state_shares": {"O": 0.24, "Si": 0.01, "Hf": 0.06, "Tl": 0.06, "Ti": 0.63}, "threshold_shift_V": -0.931, "largest_force_left_eV_per_angstrom": 0.084, "dopants": {"Ti": {"effective_coordination_number": 4.18, "oxygen_bond_angstrom": 1.863, "share_of_its_oxygens_on_Si": 0.22, "share_of_its_oxygens_on_Hf": 0.67}, "Tl": {"effective_coordination_number": 4.43, "oxygen_bond_angstrom": 2.694, "share_of_its_oxygens_on_Si": 0.59, "share_of_its_oxygens_on_Hf": 0.41}}, "Si_O_Si_bridges": 46, "oxygens_on_one_Si": 5, "O_O_bonds": 0}, "structure_from_the_learned_potentials": {"cell_angstrom": [10.5, 10.5, 29.0], "elements": "O O O O Si O Si O O O O O Si O O Si Si Si O Si Si O O O Si O Si O O Si O O O Si O O O O O Si Si O O Si O O O O O Si Si O O O O O O Si Si O Si O O O Si Si O O Si O O Si O Hf Hf O O O O O O O O O O O O Hf O O Hf Hf O O O Hf Hf O O Hf O Hf Hf O Hf Hf Hf Hf O O Hf O Hf O O O O O O O O O O Hf O O O O Hf Hf Hf Hf O O O O Hf O Hf O O Hf O O Tl Ti Tl Tl O O Tl Tl Tl O O O O O Ti", "tags": "010011110010000101000110111100010010000011101100100010111111000110101101212112222211122112221222111211121121112222121111211121222112122222212111111111111111111", "positions_angstrom": [[7.958, 3.794, 7.672], [6.275, 8.581, 9.984], [5.118, 6.359, 5.372], [9.864, 5.05, 6.121], [2.987, 9.535, 9.699], [0.76, 2.74, 9.751], [3.145, 3.641, 11.234], [5.907, 10.152, 11.946], [9.252, 0.925, 7.823], [0.346, 1.408, 5.69], [4.68, 3.172, 11.611], [6.62, 9.999, 7.686], [1.799, 3.466, 8.634], [5.679, 4.941, 7.461], [5.818, 0.955, 5.513], [10.092, 6.924, 12.25], [1.825, 1.175, 6.368], [5.389, 8.716, 11.325], [1.164, 7.209, 6.579], [4.845, 2.131, 6.064], [5.746, 4.946, 5.828], [6.429, 3.589, 9.727], [6.993, 2.176, 11.927], [1.703, 10.051, 6.373], [0.988, 1.385, 10.828], [0.31, 7.914, 16.067], [7.267, 6.461, 11.651], [6.753, 4.916, 11.912], [5.318, 7.782, 7.701], [0.31, 5.913, 7.153], [3.46, 8.271, 6.027], [2.259, 9.419, 17.696], [8.858, 8.914, 8.852], [5.643, 9.071, 8.635], [10.214, 7.616, 10.742], [2.117, 8.838, 8.452], [7.311, 4.863, 5.363], [4.976, 3.59, 5.312], [1.847, 2.175, 7.656], [2.095, 8.552, 6.854], [9.211, 7.443, 9.462], [8.45, 6.979, 12.64], [7.736, 0.462, 10.101], [9.296, 1.217, 6.194], [8.941, 1.851, 14.54], [3.08, 3.839, 9.567], [4.357, 10.012, 8.953], [9.771, 6.56, 8.178], [7.919, 6.602, 10.13], [6.4, 3.652, 8.145], [5.002, 7.804, 6.101], [8.697, 2.614, 5.618], [3.776, 8.695, 10.977], [8.28, 0.032, 5.644], [10.309, 0.404, 10.106], [8.393, 0.064, 12.698], [2.839, 4.882, 12.167], [9.053, 0.04, 9.193], [7.275, 0.58, 11.653], [4.952, 7.993, 16.136], [6.719, 10.214, 6.048], [3.318, 1.574, 5.79], [5.481, 2.404, 7.574], [2.237, 2.335, 11.626], [9.636, 0.769, 13.532], [8.514, 4.124, 6.175], [2.189, 0.199, 10.453], [6.064, 8.851, 5.424], [6.216, 3.473, 11.314], [5.933, 7.37, 12.076], [1.253, 4.799, 7.885], [0.753, 8.701, 14.713], [6.298, 2.416, 21.865], [8.839, 9.633, 19.544], [7.763, 2.414, 23.257], [2.318, 7.741, 19.692], [2.341, 0.585, 19.924], [1.045, 5.917, 21.868], [1.046, 9.421, 21.864], [1.048, 2.42, 21.874], [9.021, 9.43, 21.667], [3.81, 7.67, 23.624], [7.848, 0.845, 19.233], [0.384, 7.779, 13.391], [7.385, 6.088, 18.316], [6.616, 4.162, 23.687], [3.773, 9.431, 21.668], [0.839, 7.658, 18.088], [2.606, 3.842, 16.23], [3.808, 4.168, 23.634], [5.186, 7.665, 22.158], [7.768, 5.913, 23.256], [10.271, 9.583, 18.147], [1.371, 7.669, 23.677], [9.024, 2.417, 21.675], [5.18, 0.667, 22.157], [4.073, 2.465, 16.307], [2.227, 6.13, 17.827], [4.928, 7.638, 19.909], [10.43, 0.67, 22.159], [4.874, 0.659, 20.08], [5.846, 7.64, 18.016], [1.069, 0.676, 18.411], [6.621, 7.664, 23.683], [3.474, 5.947, 19.492], [3.547, 9.443, 19.603], [7.768, 9.418, 23.254], [3.763, 2.269, 19.575], [9.961, 7.61, 19.846], [0.077, 2.458, 17.985], [2.518, 5.917, 23.254], [6.295, 9.416, 21.868], [2.516, 2.418, 23.262], [9.055, 4.168, 23.631], [10.245, 4.171, 20.016], [1.364, 0.667, 23.686], [10.458, 10.134, 14.416], [8.196, 4.614, 15.101], [5.838, 2.985, 15.402], [7.718, 4.074, 19.9], [9.055, 0.666, 23.632], [2.364, 8.965, 14.904], [10.237, 0.801, 20.035], [6.318, 4.287, 18.5], [6.612, 0.667, 23.683], [4.763, 9.456, 18.023], [3.806, 0.67, 23.63], [1.367, 4.171, 23.688], [10.433, 7.67, 22.155], [8.986, 2.5, 19.401], [9.03, 5.744, 19.52], [10.432, 4.166, 22.163], [7.468, 8.706, 18.479], [9.022, 5.919, 21.671], [9.06, 7.671, 23.624], [3.775, 5.914, 21.671], [2.517, 9.421, 23.252], [3.773, 2.422, 21.676], [5.18, 4.163, 22.162], [10.286, 5.758, 17.91], [6.297, 5.912, 21.872], [1.35, 4.226, 17.775], [4.892, 5.767, 18.041], [4.953, 4.136, 20.066], [9.297, 3.932, 10.585], [7.737, 3.058, 15.548], [0.954, 3.998, 13.755], [6.874, 0.334, 17.007], [5.088, 2.664, 18.0], [2.493, 4.08, 19.387], [4.291, 5.666, 13.973], [3.302, 0.476, 13.129], [8.277, 6.965, 15.57], [4.082, 0.508, 15.759], [10.474, 5.397, 12.146], [2.692, 1.832, 17.808], [7.833, 3.127, 17.492], [0.169, 1.364, 12.375], [3.678, 9.306, 16.306]]}, "structure_after_r2SCAN": {"cell_angstrom": [10.5, 10.5, 29.0], "elements": "O O O O Si O Si O O O O O Si O O Si Si Si O Si Si O O O Si O Si O O Si O O O Si O O O O O Si Si O O Si O O O O O Si Si O O O O O O Si Si O Si O O O Si Si O O Si O O Si O Hf Hf O O O O O O O O O O O O Hf O O Hf Hf O O O Hf Hf O O Hf O Hf Hf O Hf Hf Hf Hf O O Hf O Hf O O O O O O O O O O Hf O O O O Hf Hf Hf Hf O O O O Hf O Hf O O Hf O O Tl Ti Tl Tl O O Tl Tl Tl O O O O O Ti", "tags": "010011110010000101000110111100010010000011101100100010111111000110101101212112222211122112221222111211121121112222121111211121222112122222212111111111111111111", "positions_angstrom": [[7.958, 3.794, 7.672], [6.304, 8.585, 9.968], [5.118, 6.359, 5.372], [9.864, 5.05, 6.121], [3.003, 9.504, 9.695], [0.758, 2.735, 9.716], [3.13, 3.691, 11.202], [5.937, 10.132, 11.921], [9.252, 0.925, 7.823], [0.346, 1.408, 5.69], [4.663, 3.253, 11.644], [6.62, 9.999, 7.686], [1.799, 3.466, 8.634], [5.679, 4.941, 7.461], [5.818, 0.955, 5.513], [10.161, 6.841, 12.074], [1.825, 1.175, 6.368], [5.426, 8.685, 11.314], [1.164, 7.209, 6.579], [4.845, 2.131, 6.064], [5.746, 4.946, 5.828], [6.38, 3.579, 9.725], [6.963, 2.154, 11.917], [1.703, 10.051, 6.373], [1.025, 1.376, 10.762], [0.565, 7.783, 15.73], [7.311, 6.441, 11.627], [6.813, 4.899, 11.89], [5.318, 7.782, 7.701], [0.31, 5.913, 7.153], [3.46, 8.271, 6.027], [2.496, 9.343, 17.288], [8.858, 8.914, 8.852], [5.643, 9.071, 8.635], [10.263, 7.616, 10.631], [2.117, 8.838, 8.452], [7.311, 4.863, 5.363], [4.976, 3.59, 5.312], [1.847, 2.175, 7.656], [2.095, 8.552, 6.854], [9.199, 7.44, 9.425], [8.544, 6.962, 12.554], [7.753, 0.491, 10.065], [9.296, 1.217, 6.194], [9.111, 1.74, 14.406], [3.094, 3.848, 9.53], [4.357, 10.012, 8.953], [9.771, 6.56, 8.178], [7.922, 6.592, 10.093], [6.4, 3.652, 8.145], [5.002, 7.804, 6.101], [8.697, 2.614, 5.618], [3.809, 8.656, 10.952], [8.28, 0.032, 5.644], [10.357, 0.374, 10.045], [8.441, 0.012, 12.594], [2.743, 4.94, 12.078], [9.069, 0.03, 9.179], [7.287, 0.573, 11.615], [5.154, 7.915, 15.699], [6.719, 10.214, 6.048], [3.318, 1.574, 5.79], [5.481, 2.404, 7.574], [2.259, 2.353, 11.541], [9.738, 0.658, 13.379], [8.514, 4.124, 6.175], [2.218, 0.182, 10.43], [6.064, 8.851, 5.424], [6.202, 3.48, 11.322], [5.99, 7.353, 12.059], [1.253, 4.799, 7.885], [0.963, 8.607, 14.403], [6.506, 2.33, 21.403], [9.057, 9.548, 19.09], [7.97, 2.328, 22.796], [2.541, 7.648, 19.27], [2.548, 0.511, 19.469], [1.252, 5.83, 21.407], [1.253, 9.335, 21.403], [1.255, 2.333, 21.413], [9.228, 9.343, 21.206], [4.016, 7.584, 23.162], [8.066, 0.756, 18.773], [0.578, 7.649, 13.133], [7.59, 6.001, 17.894], [6.823, 4.076, 23.225], [3.98, 9.344, 21.207], [1.071, 7.558, 17.718], [2.816, 3.785, 15.781], [4.015, 4.082, 23.173], [5.392, 7.578, 21.697], [7.975, 5.827, 22.795], [10.5, 9.491, 17.711], [1.578, 7.583, 23.215], [9.231, 2.331, 21.214], [5.386, 0.58, 21.695], [4.285, 2.409, 15.875], [2.442, 6.028, 17.397], [5.148, 7.546, 19.453], [10.637, 0.583, 21.698], [5.082, 0.576, 19.614], [6.068, 7.554, 17.568], [1.272, 0.6, 17.959], [6.828, 7.578, 23.221], [3.698, 5.848, 19.04], [3.761, 9.365, 19.155], [7.975, 9.332, 22.792], [3.959, 2.179, 19.122], [10.173, 7.518, 19.409], [0.274, 2.374, 17.531], [2.725, 5.83, 22.792], [6.502, 9.33, 21.407], [2.723, 2.332, 22.801], [9.262, 4.082, 23.169], [10.46, 4.08, 19.551], [1.571, 0.58, 23.224], [10.594, 10.001, 14.173], [8.498, 4.542, 14.706], [6.019, 3.033, 15.012], [7.924, 3.988, 19.467], [9.262, 0.58, 23.17], [2.564, 8.92, 14.521], [10.452, 0.724, 19.578], [6.517, 4.213, 18.077], [6.82, 0.58, 23.221], [5.001, 9.371, 17.592], [4.013, 0.583, 23.169], [1.574, 4.084, 23.227], [10.64, 7.583, 21.694], [9.186, 2.408, 18.952], [9.235, 5.65, 19.078], [10.639, 4.08, 21.701], [7.694, 8.604, 18.039], [9.23, 5.833, 21.21], [9.267, 7.584, 23.163], [3.982, 5.828, 21.209], [2.724, 9.335, 22.791], [3.98, 2.335, 21.215], [5.387, 4.077, 21.7], [10.492, 5.663, 17.475], [6.504, 5.826, 21.41], [1.541, 4.133, 17.348], [5.102, 5.685, 17.571], [5.152, 4.073, 19.613], [9.228, 3.822, 10.46], [7.905, 3.032, 15.19], [0.82, 3.967, 13.655], [7.083, 0.251, 16.553], [5.285, 2.591, 17.566], [2.704, 3.985, 18.938], [4.059, 5.766, 14.006], [3.423, 0.532, 12.897], [8.524, 6.883, 15.322], [4.362, 0.439, 15.375], [10.446, 5.302, 11.899], [2.888, 1.762, 17.349], [8.02, 3.055, 17.086], [0.22, 1.348, 12.268], [3.909, 9.247, 15.911]]}, "run_times": ["melt and quench of 2 cells with the learned potential PET-MAD, 64 runs (159 atoms): 1,997 to 5,311 s each on 4 vCPUs (AMD EPYC, Intel Xeon).", "r²SCAN relaxation, 125 runs (159 atoms): 112 to 1,273 s each on 16 vCPUs (AMD EPYC, Intel Xeon).", "HSE06 single point, 4 runs (159 atoms): 459 to 720 s each on 16 vCPUs (AMD EPYC)."]}